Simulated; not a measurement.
{"formula": "Pd2Sn", "space_group": "Pnma", "property": "surface energy and work function", "of": {"face": "(1 0 0)", "termination": "Pd, with Pd at 0.71 Å and Sn at 0.90 Å beneath it as cut"}, "method": {"name": "r²SCAN on a slab", "program": "dft", "known_error": "In our r²SCAN tests, work functions were 0.2 eV too low on average and up to 0.7 (37 faces of 16 crystals), and five elements' mean surface energies within 21% of measurement; compounds' are untested."}, "notes": ["The surface stress is rough: in our test on one face of a metal, it went from 0.8 to 1.9 N/m with the mesh and the thickness.", "The cut breaks 28.3 Pd–Pd (2.93 to 3.14 Å) and 22.6 Pd–Sn (2.69 to 3.07 Å) bonds per nm², for the two new faces together.", "The slab is bare and stoichiometric. A learned potential (PET-OMat) chose its cut and starting positions, from which r²SCAN relaxed it. A reconstruction may have been missed, and no other thickness was tried.", "The values leave out spin–orbit coupling."], "structure": {"cell": {"a": 5.701, "b": 4.335, "c": 8.16}, "sites": [["Pd", "4c", 0.0479, 0.25, 0.2079], ["Pd", "4c", 0.1718, 0.25, 0.5603], ["Sn", "4c", 0.205, 0.25, 0.8881]], "relaxed_in": "r²SCAN", "starting_structure": "a calculated one from the Materials Project", "slab": {"atoms": 24, "thickness_A": 11.4, "surface_cell": {"a": 4.33, "b": 8.16, "gamma": 90.0}}}, "values": {"surface_energy_J_per_m2": 1.05, "work_function_eV": 4.49, "tensile_surface_stress_averaged_over_directions_N_per_m": 1.2, "outer_atoms_move_out_from_slab_middle_A": {"Pd": -0.29}}, "ground_state": {"method": "r²SCAN", "program": "dft", "energy_above_hull_meV_per_atom": 0, "magnetic_order": "none"}, "run_times": {"this_property": ["The learned potential PET-OMat, first guess at the structure, which DFT may not use (12 atoms): 11 s on 4 vCPUs (AMD EPYC).", "The learned potential PET-OMat, screening and relaxations of candidate slabs, 3 runs (at most 112 atoms): from 32 s (1 face) to 3.5 min (14 faces) on 16 vCPUs, summing to 4.8 min.", "r²SCAN relaxation in a fixed cell, 5 runs (cell with vacuum): from 30 s (24 atoms, 45 k-points, 5 steps) to 61 s (36 atoms, 36 k-points, 5 steps) on 16 vCPUs (AMD EPYC), summing to 3.7 min.", "r²SCAN single point, 8 runs: from 18 s (12 atoms, 1,040 k-points) to 63 s (24 atoms, 130 k-points, cell with vacuum) on 16 vCPUs, summing to 5.0 min.", "Together these used 3.6 vCPU-hours.", "These runs were for 5 cuts of its faces together."]}}